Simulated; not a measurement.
{"formula": "K4Cu2SbAs", "space_group": "Amm2", "property": "lattice thermal conductivity", "of": {"temperature_K": 300}, "method": {"name": "the phonons' Boltzmann equation with three-phonon, four-phonon and isotope scattering, and wave-like tunnelling between branches, on forces from r²SCAN+rVV10", "program": "The DFT code, phono3py 4.13 and FourPhonon 1.3, with our own scripts for the force constants", "known_error": "In our test of r²SCAN near 300 K on 44 crystals that are bonded in three dimensions, it lay typically 13% above single crystals' measured values and 50% above polycrystals', and one in ten was off by a factor of 2."}, "notes": ["Sb and As are ordered here on sites with like surroundings, over which a real sample may mix them at random. The conductivity is the ordered model's. Scattering by disorder is left out, so the disordered alloy's may be several times lower, above all where it mixes unlike masses.", "The conductivity is a mean over directions, for the perfect lattice as it is at 0 K, whether or not that survives to this temperature.", "The force constants were fitted to the forces in 178 randomly displaced supercells, with Born charges found by perturbation theory with r²SCAN.", "The strongest bonds set the cubic forces' share, which says little of a loosely held atom.", "The carriers' medians are weighted by the heat that each mode carries, and that of the free path needn't be the product of the other two. These medians follow whichever modes still carry the heat, so more scattering can raise them.", "Branches are counted from the lowest at each wavevector.", "The phonons' mesh has 1,386 wavevectors, and a listed mode's share of the heat is that of all its equivalent wavevectors together. The modes nearest Γ also stand for the longer waves that the mesh misses, so their shares, and those of the lowest frequencies, depend on the mesh.", "Tunnelling between branches is in the conductivity, and is left out of the shares of the heat and of the medians.", "An element's sites are numbered in the order in which the structure lists them.", "Wavevectors q are in the reciprocal axes of the conventional cell.", "The values leave out spin–orbit coupling.", "The remaining notes are on the crystal's structure and ground state.", "The gap in r²SCAN+rVV10 is typically 20 to 30% too narrow, by our tests."], "structure": {"cell": {"a": 6.077, "b": 10.22, "c": 7.599}, "sites": [["K", "4d", 0, 0.1609, 0], ["K", "4e", 0.5, 0.1741, 0.3082], ["Cu", "4c", 0.2832, 0, 0.6721], ["Sb", "2a", 0, 0, 0.4326], ["As", "2b", 0.5, 0, 0.9217]], "relaxed_in": "r²SCAN+rVV10", "starting_structure": "a calculated one from the Open Quantum Materials Database"}, "values": {"conductivity_W_per_m_K": 1.1, "conductivity_by_axis_W_per_m_K": {"a": 1.2, "b": 1.1, "c": 1.0}, "isotopically_pure_conductivity_W_per_m_K": 1.1, "conductivity_in_100_nm_grains_W_per_m_K": 0.91, "conductivity_by_axis_within_one_100_nm_grain_W_per_m_K": {"a": 0.95, "b": 0.94, "c": 0.84}, "frequency_below_which_heat_is_carried_in_100_nm_grains_cm-1": {"50%": 36, "90%": 90}, "percent_of_heat_by_the_lowest_three_branches_in_100_nm_grains": 82, "lattice_thermal_diffusivity_mm2_per_s": 0.82, "isochoric_heat_capacity_MJ_per_m3_K": 1.36, "heat_carriers": {"median_free_path_nm": 14, "median_speed_km_per_s": 2.1, "median_lifetime_ps": 6.1, "percent_of_heat_capacity_that_carries_half_the_heat": 1.2}, "frequency_below_which_heat_is_carried_cm-1": {"50%": 32, "90%": 81}, "percent_of_heat_by_frequency_cm-1": {"0 to 20": 25, "20 to 40": 41, "40 to 60": 20, "60 to 80": 4, "80 to 100": 4, "100 to 120": 4, "over 120": 2}, "percent_of_heat_by_branch": {"1": 26, "2": 34, "3": 25, "4": 2, "5": 1, "6": 1, "7 to 24": 11}, "modes_that_carry_the_most_heat": [{"branch": 3, "at": "q = (1/11, 1/7, 1/9)", "equivalent_wavevectors": 8, "frequency_cm-1": 29, "speed_km_per_s": 3.5, "lifetime_ps": 12, "percent_of_heat": 2.2}, {"branch": 2, "at": "q = (1/11, 1/7, 1/9)", "equivalent_wavevectors": 8, "frequency_cm-1": 18, "speed_km_per_s": 2.8, "lifetime_ps": 18, "percent_of_heat": 2.2}, {"branch": 2, "at": "q = (1/11, 0, 0)", "equivalent_wavevectors": 2, "frequency_cm-1": 13, "speed_km_per_s": 2.6, "lifetime_ps": 61, "percent_of_heat": 2.0}, {"branch": 3, "at": "q = (0, 1/7, 0)", "equivalent_wavevectors": 2, "frequency_cm-1": 17, "speed_km_per_s": 3.6, "lifetime_ps": 29, "percent_of_heat": 1.8}, {"branch": 2, "at": "q = (0, 0, 1/9)", "equivalent_wavevectors": 2, "frequency_cm-1": 12, "speed_km_per_s": 2.5, "lifetime_ps": 58, "percent_of_heat": 1.8}, {"branch": 1, "at": "q = (0, 1/7, 1/9)", "equivalent_wavevectors": 4, "frequency_cm-1": 14, "speed_km_per_s": 2.3, "lifetime_ps": 40, "percent_of_heat": 1.7}, {"branch": 3, "at": "q = (1/11, 0, 1/9)", "equivalent_wavevectors": 4, "frequency_cm-1": 27, "speed_km_per_s": 3.7, "lifetime_ps": 14, "percent_of_heat": 1.6}, {"branch": 1, "at": "q = (1/11, 1/7, 0)", "equivalent_wavevectors": 4, "frequency_cm-1": 14, "speed_km_per_s": 2.4, "lifetime_ps": 32, "percent_of_heat": 1.5}], "heat_capacity_weighted_anharmonic_linewidth_percent_of_frequency": 3.9, "cubic_forces_at_classical_thermal_displacements_percent_of_harmonic": 26, "four_phonon_percent_of_heat_carrying_phonons_scattering": 9, "tunnelling_percent_of_conductivity": 12}, "ground_state": {"method": "r²SCAN+rVV10", "program": "dft", "energy_above_hull_meV_per_atom": 12, "magnetic_order": "none"}, "notes_on_the_results": {"notes": ["The conductivity would be 9% higher without four-phonon scattering, and unchanged in the relaxation-time approximation.", "Our own correction for the longest sound waves, which phono3py's mesh samples poorly, gives 9% of the conductivity.", "The grains' walls are taken to scatter every phonon. The conductivity in grains includes 0.14 W/(m K) of tunnelling, which was calculated again with the walls' scattering added to the modes' widths. The values by axis within one grain include tunnelling.", "Tunnelling isn't calculated again for the mean values without four-phonon scattering and with one isotope of each element, but is held at 0.14 W/(m K).", "By the fitted force constants, the lowest optical mode at Γ is 61 cm⁻¹, moving the atoms mostly along b, with 37% of its kinetic energy on K (19% on K2 and 18% on K1), 37% on Sb and 19% on As; and the lowest mode of the waves that double the cell, at q = (1/2, 1/2, 1/2), is 27 cm⁻¹, with 34% of its kinetic energy on Sb, 31% on Cu, 20% on As and 15% on K (15% on K1). Under 40 cm⁻¹ the fit can be off by tens of cm⁻¹, and can hide a weak instability. A mode can be low because its atoms are heavy, so these shares needn't show which atom is held most loosely.", "A separate calculation of its harmonic spectrum, by frozen waves, found no imaginary mode at its own wavevectors."]}, "run_times": {"this_property": ["Drawing of randomly displaced supercells: 1 s on 4 vCPUs (AMD EPYC).", "r²SCAN+rVV10 single point, 154 runs: from 7 s (32 atoms, 6 k-points) to 43 s (40 atoms, 16 k-points) on 16 vCPUs, summing to 35 min.", "r²SCAN+rVV10 single point, 28 runs (24 atoms): from 13 s (2×2×2 k-mesh) to 36 s (9 k-points) on 4 vCPUs (Intel Xeon), summing to 12 min.", "r²SCAN DFPT permittivity and Born charges with their ground state (8 atoms, 105 k-points, further k-points of its own for the field's response): 44 s on 16 vCPUs (Intel Xeon).", "phono3py and FourPhonon, phonon Boltzmann transport with three-phonon scattering and randomly sampled four-phonon processes, after a fit of force constants to given forces (8 atoms, 1,386 three-phonon q-points): 4.5 min on 16 vCPUs (AMD EPYC).", "Together these used 11 vCPU-hours."]}}